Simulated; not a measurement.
{"material": "amorphous Ge₂₇Ag₁₈Te₃₀Se₂₅", "nominal_atomic_percent": {"Ag": 18.0, "Ge": 27.0, "Se": 25.0, "Te": 30.0}, "how_its_cells_were_made": "The learned potential PET-MAD-S 1.6 cooled 6 melts of about 100 atoms (starting temperature 1000 K) at 7.7 to 7.9 K/ps, under 1 GPa and with its pressure corrected to DFT's, to 45% of their starting temperature, and then to 300 K in a few ps. VASP, in r²SCAN+rVV10 without spin, then relaxed each glass's atoms and volume at 0 K. The melts were cooled under a load, which was chosen to bring six trial glasses near their measured densities. So fast a quench leaves more disorder than a real glass has, and the composition may really crystallise or unmix.", "cell": "Number 1 of 6. One cell's values scatter about the glass's.", "atoms_in_the_cell": {"Ag": 18, "Ge": 27, "Se": 25, "Te": 30}, "structure": {"method": "A learned potential's quench, last relaxed in r²SCAN+rVV10 by our DFT code.", "cubic_cell_side_angstrom": 13.949, "positions_angstrom": {"Ag": [[13.84, 9.88, 8.76], [9.96, 12.36, 11.92], [5.76, 3.68, 0.85], [10.83, 10.72, 4.95], [6.65, 2.04, 6.28], [13.92, 8.65, 2.33], [7.04, 3.21, 12.3], [13.01, 12.87, 8.81], [13.72, 13.0, 1.52], [7.53, 13.54, 7.63], [9.98, 2.37, 1.54], [13.71, 4.06, 3.61], [5.42, 2.9, 3.61], [8.48, 4.39, 6.86], [5.28, 2.85, 8.77], [1.74, 12.58, 13.02], [12.74, 6.65, 13.04], [1.12, 1.55, 0.64]], "Ge": [[11.78, 6.61, 10.55], [1.42, 6.65, 10.8], [9.54, 6.87, 1.2], [13.43, 0.98, 4.78], [2.43, 2.52, 11.48], [1.17, 2.07, 8.45], [0.9, 11.67, 4.61], [9.31, 12.5, 0.89], [3.08, 0.72, 6.76], [4.48, 2.13, 12.82], [9.65, 3.44, 12.04], [3.13, 8.47, 7.62], [12.21, 9.82, 0.78], [2.22, 6.05, 1.88], [2.85, 7.45, 13.87], [5.57, 7.33, 1.96], [1.59, 7.67, 5.87], [5.91, 6.65, 11.52], [7.71, 8.05, 4.83], [8.75, 6.37, 8.49], [4.39, 12.72, 9.49], [9.04, 1.72, 5.36], [1.97, 4.57, 4.98], [6.74, 7.85, 8.31], [10.27, 8.06, 7.49], [13.41, 2.78, 10.38], [7.42, 13.45, 11.19]], "Se": [[4.71, 6.68, 7.73], [0.46, 3.49, 12.52], [3.62, 5.9, 12.15], [9.44, 7.22, 10.67], [7.21, 9.02, 2.72], [12.67, 0.58, 11.0], [6.16, 8.79, 10.49], [3.44, 0.42, 0.24], [10.52, 8.53, 13.48], [3.09, 6.74, 4.13], [2.14, 8.8, 9.77], [4.57, 8.96, 0.38], [6.85, 9.53, 6.53], [1.14, 5.66, 7.02], [12.46, 7.48, 8.3], [11.11, 11.42, 2.3], [10.04, 0.61, 7.37], [6.78, 11.86, 9.43], [6.59, 4.76, 10.27], [5.31, 0.92, 10.69], [2.77, 3.71, 9.4], [13.82, 6.01, 1.9], [9.92, 0.36, 3.51], [0.91, 8.27, 12.75], [3.91, 10.69, 7.21]], "Te": [[11.54, 10.85, 10.1], [1.5, 11.78, 7.31], [6.59, 5.65, 5.13], [7.1, 6.12, 13.88], [5.35, 13.38, 5.84], [8.28, 2.26, 8.68], [10.35, 7.93, 4.8], [5.77, 0.12, 3.01], [12.27, 12.92, 6.06], [2.01, 0.5, 4.31], [11.14, 4.02, 9.83], [10.56, 3.88, 4.81], [3.9, 11.18, 11.74], [3.12, 3.61, 1.74], [1.58, 10.83, 1.54], [7.6, 1.41, 0.37], [4.13, 3.2, 6.07], [7.81, 4.33, 2.97], [10.71, 1.04, 12.73], [1.68, 0.14, 10.3], [5.93, 12.36, 13.27], [9.9, 10.65, 7.81], [8.21, 10.52, 13.25], [13.54, 9.07, 5.07], [3.28, 10.76, 3.69], [12.89, 11.69, 12.97], [8.06, 12.49, 3.44], [12.82, 1.59, 2.27], [10.89, 4.69, 0.13], [12.9, 3.12, 6.23]]}}, "density": {"method": "The volume that VASP's r²SCAN+rVV10 gave after the learned potential's quench.", "known_error": "It was about 4% under the measured density in 32 chalcogenide glasses and films.", "g_per_cm3": 5.94}, "thermal_conductivity": {"method": "Calculated by the harmonic theory of Allen and Feldman, in r²SCAN+rVV10 without spin, by our plane-wave PAW DFT code. That relaxed the cell's atoms again at its volume, to 0.003 eV/Å, and found its force constants by perturbation theory, at 420 eV and Γ. They were interpolated to 4×4×4 wavevectors. The long-ranged forces of the Born charges are left out in this cell, where the filled and empty levels at that k-point, which may be a defect's, lie within 0.5 eV, and the levels there are smeared by 0.05 eV. A mode's diffusivity sums its couplings to the others by the heat flux, and we gave that sum's delta function a Gaussian's standard deviation of 0.33 meV, which is four spacings of the lower half of the modes. The modes have Bose–Einstein statistics, and the structure is frozen at every temperature. Anharmonicity, the long free paths of sound waves, any electrons' heat and a film's interfaces are left out.", "known_error": "It usually reads low, and it failed its check on changes. For about 35 chalcogenide glasses and films at room temperature, it gave a median of about 0.75 of the measured value, and 0.6 to 1.15 for eight in ten. Most bulk selenides read about 0.7, as did Ge₂Sb₂Te₅, the best-measured film, while one laboratory's films and two Te-rich glasses mostly read high. It followed the changes among bulk Ge–Ga–Se glasses, but among like tellurides it did worse than assuming none. Other temperatures are unchecked, and many such glasses soften or crystallise below 600 K.", "at_300_k_w_per_m_k": 0.18, "along_x_y_and_z_at_300_k_w_per_m_k": [0.193, 0.166, 0.181], "by_temperature_w_per_m_k": {"100 K": 0.167, "150 K": 0.174, "200 K": 0.177, "250 K": 0.179, "300 K": 0.18, "400 K": 0.181, "500 K": 0.181, "600 K": 0.181}}, "run_times": ["r²SCAN+rVV10 relaxation, perturbation theory and Allen–Feldman sums in our DFT code (100 atoms): 3,245 s on 16 vCPUs (AMD EPYC)."]}